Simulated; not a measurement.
{"formula": "LaRh2Ge2", "space_group": "I4/mmm", "property": "a calculation that gave no result", "of": {"calculation": "a search for hops in a learned potential", "settings": {"ion": "Ge", "by": "vacancy"}}, "method": {"name": "a search for hops in a learned potential, for the crystal as relaxed in r²SCAN", "program": "UPET 0.3.1, and the DFT code"}, "caution": "The crystal's structure or ground state is in some doubt; see the notes after the results.", "structure": {"cell": {"a": 4.19, "c": 10.648}, "sites": [["La", "2a", 0, 0, 0], ["Rh", "4d", 0, 0.5, 0.25], ["Ge", "4e", 0, 0, 0.3714]], "relaxed_in": "r²SCAN", "starting_structure": "a calculated one from the Materials Project"}, "ground_state": {"method": "r²SCAN", "program": "dft", "energy_above_hull_meV_per_atom": 0, "magnetic_order": "none"}, "notes_on_the_results": {"notes": ["No barrier is given for Ge by vacancies, since the lowest path that was found between Ge's own sites needs a hop of 3.93 Å, while Rh's lie 2.46 Å from them, so that a cycle of jumps through those, which isn't tried, may be lower. So DFT had no sound path to calculate. The search ran in the learned potential PET-MAD, in a supercell of 45 atoms that repeats every 10.4 Å, with the crystal's lattice held. The vacancy and its saddles were then relaxed again in a cell of 270 atoms (17.8 Å), whose energies are given. Energies are counted from the vacancy's lowest form. The lowest hops are one of 2.74 Å along c, with its saddle at 1.71 eV; one of 3.93 Å along ⟨221⟩, at 3.47 eV; one of 4.19 Å along a, at 4.21 eV. Of 4 candidate hops, 3 were followed to a saddle. The search dropped 1 of the 4 beforehand, for lying over about 5 eV halfway or for sliding to another resting place. As the potential relaxes them, without DFT, the hops that it followed to a saddle cross the crystal in all three directions at 3.47 eV, which fails a check and may be far off. That figure doesn't count as a value. Every barrier, place, length and energy here, but the perfect crystal's, comes from structures that the learned potential relaxed and DFT didn't. Within one search, any second potential only recalculates the energies, with no atom moved, and its figures aren't given here.", "The remaining notes are on the crystal's structure and ground state.", "Learned potentials relaxed some other structures of this formula and put them higher, and DFT didn't calculate them, so one may still be lower."]}, "run_times": {"this_calculation": ["The learned potential PET-MAD, relaxations and nudged elastic bands for a vacancy's hops, then single points of the smaller cell in PET-OMat (44 atoms, at least 3 paths, minima and saddles relaxed again with 269 atoms): 2.4 min on 16 vCPUs (AMD EPYC)."]}}